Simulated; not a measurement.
{"material": "amorphous SiO₂/largely crystalline HfO₂ with an oxide layer of 75% Al and 25% P", "family": "dipole layers between amorphous silica and largely crystalline hafnia", "design": {"dopant": "Al", "codopant": "P", "share": 25}, "added_cations_1e14_per_cm2": {"Al": 5.44, "P": 1.81}, "method": "Learned potentials made this structure. NEP89 quenched the two films, and PET-MAD relaxed them, and then, with every mass set to 25 u, melted the middle of the stack at 5000 K, held it at 3200 K for 4.5 ps, cooled it to 1400 K in 9 ps and then to 100 K, and relaxed it. r²SCAN at 500 eV (PAW, Γ point, dipole correction) then relaxed it for up to 12 steps, towards 0.12 eV/Å. Atoms tagged 0 stayed where the potentials put them, and those tagged 2 moved as one body. The undoped stacks' and crystalline oxides' values were calculated beforehand in the DFT code, with the same PAW files. A threshold shift is the vacuum step of a blank, which is the same stack with a layer of HfO₂, less this stack's. In trials with P alone, no chain of bonds joined the silica to the hafnia in 3 of 16 cells. The shift of such a cell is that of two separate faces with the oxide between them, and not of a bonded gate stack.", "check_against_measurements": "This method missed its check: for six elements, differences between mean shifts were 0.32 V off, where 0.25 was allowed and predicting no change gives 0.44. That supports a large change's direction, and not its size. The other quantities are unchecked. Measured with Al alone, in other stacks: +40 mV for each 10¹⁴/cm² (Suarez-Segovia et al., IEEE Electron Device Letters), and +0.12 V for 0.56 nm of its oxide (Zheng et al., IEEE Transactions on Electron Devices, 2022). No measured shift was compared for P.", "limits": "There is no silicon channel, gate metal or fixed charge, and the layer was put at the interface by hand. The potentials have no explicit long-range electrostatics. PET-MAD's energies favour large dipoles more than r²SCAN's do, so it probably exaggerates differences between layers. The slab's free faces can set its gap. The melt's height is fixed by an assumed volume for each oxide, which the added thickness mostly repeats.", "note": "This is one small glass. Its step scatters from glass to glass by 0.6 to 1.2 V, depending on the layer, so only the mean of many is a prediction. A state's shares are as the DFT code divides it among the atoms, and another division would give other shares.", "zero_of_the_shifts": "The blank only adds HfO₂ to HfO₂, which should shift nothing, yet its vacuum step lies 0.26 ± 0.05 V from that of the stack with no layer, for an unknown cause. So the zero of these shifts is unsure by about that much, and those from the blank were mostly more negative than the measured ones.", "threshold_shift_of_all_cells_V": {"mean": 0.041, "standard_error": 0.094, "cells": 127, "mean_from_the_stack_with_no_layer": 0.302}, "r2SCAN": {"vacuum_step_hafnia_less_silica_eV": -1.098, "slab_gap_eV": 4.274, "highest_filled_state_shares": {"O": 0.95, "Si": 0.0, "Hf": 0.05, "Al": 0.0, "P": 0.0}, "lowest_empty_state_shares": {"O": 0.42, "Si": 0.0, "Hf": 0.58, "Al": 0.0, "P": 0.0}, "threshold_shift_V": 0.644, "largest_force_left_eV_per_angstrom": 0.379, "dopants": {"Al": {"effective_coordination_number": 4.45, "oxygen_bond_angstrom": 1.812, "share_of_its_oxygens_on_Si": 0.46, "share_of_its_oxygens_on_Hf": 0.62}, "P": {"effective_coordination_number": 3.99, "oxygen_bond_angstrom": 1.536, "share_of_its_oxygens_on_Si": 0.25, "share_of_its_oxygens_on_Hf": 0.62}}, "Si_O_Si_bridges": 41, "oxygens_on_one_Si": 14, "O_O_bonds": 0}, "structure_from_the_learned_potentials": {"cell_angstrom": [10.5, 10.5, 29.0], "elements": "O O Si Si Si O O O Si O O Si O O Si O Si O Si Si O O O O O Si O Si O O O O Si O Si Si O O Si O O O O Si O O O O O O Si O O Si O O O O O O Si O Si O Si Si O O O Si Si O O O O O O O Hf O O Hf O Hf O Hf Hf O Hf O Hf Hf O O Hf O O O Hf O O O O O O Hf O O Hf O O Hf O O Hf O Hf O Hf O Hf Hf Hf O Hf O Hf O O O Hf O O O O O O O O O Hf O O Hf O O O Al Al O O O O O P O Al O Al Al Al O O P O O", "tags": "1110001110011001101110100001111000000010001001111010111100111110101110002211112111212211122112112221222112211121111121111221221112121211221111121111111111111111111111", "positions_angstrom": [[3.379, 0.788, 10.233], [10.051, 0.525, 10.662], [1.134, 6.492, 10.969], [5.177, 0.056, 6.87], [10.236, 8.836, 7.256], [8.065, 0.122, 8.569], [0.368, 1.152, 15.835], [1.626, 9.989, 12.185], [5.544, 2.524, 11.708], [1.141, 4.42, 7.65], [4.697, 5.555, 5.69], [8.406, 3.252, 12.997], [9.385, 3.229, 11.731], [2.021, 5.082, 5.285], [1.091, 3.98, 6.083], [2.52, 7.339, 11.316], [6.824, 9.604, 15.081], [6.965, 6.523, 6.833], [9.128, 10.043, 9.705], [4.554, 4.086, 9.197], [1.074, 6.353, 9.347], [5.476, 10.496, 8.433], [8.25, 6.752, 9.323], [4.266, 1.364, 6.471], [8.49, 2.088, 6.84], [3.159, 6.142, 5.815], [2.283, 10.496, 5.5], [4.842, 0.077, 9.98], [1.151, 5.028, 11.64], [1.473, 2.742, 9.988], [4.604, 9.041, 10.502], [9.384, 10.019, 6.46], [2.674, 8.983, 6.013], [4.204, 9.258, 6.591], [2.622, 1.268, 6.483], [8.585, 3.684, 6.497], [8.774, 4.814, 7.677], [2.877, 6.382, 7.403], [2.62, 1.883, 9.304], [6.706, 0.15, 6.264], [2.934, 7.616, 5.132], [1.292, 8.655, 6.845], [1.586, 5.211, 16.577], [8.154, 0.487, 6.991], [1.854, 2.555, 5.905], [8.333, 9.008, 10.669], [3.284, 5.048, 9.474], [5.93, 0.414, 14.625], [5.26, 3.69, 10.601], [9.471, 7.399, 7.063], [6.433, 7.083, 13.061], [7.084, 4.106, 5.906], [7.675, 6.843, 12.026], [0.352, 0.494, 12.088], [5.761, 1.07, 10.952], [6.714, 8.426, 13.93], [10.009, 3.853, 5.65], [5.543, 4.683, 8.053], [3.808, 8.891, 13.008], [10.184, 7.207, 11.268], [8.621, 7.397, 10.801], [5.133, 7.007, 12.079], [2.526, 9.684, 13.513], [2.164, 1.002, 8.043], [3.962, 8.042, 11.639], [2.068, 5.464, 8.466], [6.87, 3.009, 12.502], [3.833, 2.76, 8.65], [4.304, 2.466, 12.856], [8.352, 6.4, 7.696], [6.032, 5.204, 6.58], [10.206, 9.215, 8.837], [9.352, 3.335, 22.224], [1.846, 10.195, 21.605], [5.821, 3.557, 15.168], [8.31, 10.127, 15.433], [1.772, 8.972, 14.732], [2.73, 2.847, 15.115], [3.289, 8.596, 22.054], [9.983, 6.462, 18.092], [5.062, 9.055, 19.168], [8.975, 8.485, 18.373], [9.931, 8.679, 23.869], [5.705, 3.783, 20.598], [1.877, 1.6, 23.53], [3.058, 1.559, 21.867], [0.858, 3.285, 16.263], [4.983, 5.673, 20.98], [4.739, 1.877, 15.053], [4.106, 3.377, 22.02], [8.663, 1.416, 22.019], [0.526, 0.117, 19.862], [2.18, 3.253, 17.946], [6.787, 4.751, 22.764], [5.942, 10.332, 20.753], [2.05, 7.068, 18.002], [9.743, 7.029, 21.983], [7.189, 7.742, 23.795], [5.914, 6.615, 22.843], [9.901, 0.121, 13.275], [9.857, 10.17, 21.729], [1.482, 3.551, 21.73], [1.958, 8.647, 23.684], [7.085, 1.93, 20.735], [6.496, 0.446, 18.634], [0.603, 6.922, 23.444], [1.7, 6.811, 21.745], [1.96, 1.808, 20.143], [6.137, 7.278, 19.768], [4.528, 3.684, 18.916], [1.869, 5.026, 23.753], [3.472, 1.844, 18.592], [10.49, 8.583, 19.692], [10.106, 3.38, 18.143], [8.083, 1.583, 18.815], [1.776, 0.392, 18.258], [8.696, 5.239, 21.985], [7.581, 6.962, 18.435], [0.799, 3.541, 19.725], [3.462, 9.301, 17.197], [0.937, 6.787, 19.81], [3.0, 5.172, 22.045], [0.489, 3.384, 23.424], [4.544, 6.662, 18.547], [8.359, 8.538, 22.39], [9.873, 1.418, 23.712], [1.482, 9.941, 16.444], [10.182, 5.136, 20.353], [7.418, 4.652, 19.925], [7.356, 10.332, 22.388], [3.286, 5.21, 17.828], [9.893, 5.209, 23.765], [9.795, 1.768, 20.259], [5.373, 8.387, 21.607], [7.4, 6.852, 21.403], [2.725, 8.228, 20.139], [3.919, 6.762, 23.105], [4.284, 0.019, 22.292], [7.515, 3.061, 17.772], [7.618, 8.983, 20.096], [8.328, 4.886, 17.968], [4.523, 1.338, 20.205], [6.08, 5.874, 14.185], [0.665, 10.268, 23.318], [4.493, 5.361, 16.149], [6.238, 9.073, 16.494], [0.131, 8.569, 16.877], [0.57, 3.421, 11.336], [2.573, 2.2, 13.455], [7.0, 5.386, 16.459], [9.393, 0.025, 18.427], [8.665, 4.824, 13.702], [0.5, 4.118, 14.351], [4.508, 1.176, 16.979], [5.858, 5.068, 15.509], [8.687, 2.31, 14.254], [0.617, 6.761, 16.695], [1.151, 2.01, 12.428], [5.24, 9.997, 17.561], [9.384, 0.81, 14.756], [3.493, 8.143, 18.543], [2.28, 5.109, 19.804], [9.449, 4.369, 16.107], [9.807, 5.021, 14.728], [10.175, 6.467, 15.069], [3.034, 0.613, 14.156]]}, "structure_after_r2SCAN": {"cell_angstrom": [10.5, 10.5, 29.0], "elements": "O O Si Si Si O O O Si O O Si O O Si O Si O Si Si O O O O O Si O Si O O O O Si O Si Si O O Si O O O O Si O O O O O O Si O O Si O O O O O O Si O Si O Si Si O O O Si Si O O O O O O O Hf O O Hf O Hf O Hf Hf O Hf O Hf Hf O O Hf O O O Hf O O O O O O Hf O O Hf O O Hf O O Hf O Hf O Hf O Hf Hf Hf O Hf O Hf O O O Hf O O O O O O O O O Hf O O Hf O O O Al Al O O O O O P O Al O Al Al Al O O P O O", "tags": "1110001110011001101110100001111000000010001001111010111100111110101110002211112111212211122112112221222112211121111121111221221112121211221111121111111111111111111111", "positions_angstrom": [[3.426, 0.949, 10.211], [9.977, 0.554, 10.607], [1.059, 6.462, 10.901], [5.177, 0.056, 6.87], [10.236, 8.836, 7.256], [8.065, 0.122, 8.569], [0.299, 1.41, 15.537], [1.445, 9.801, 12.033], [5.477, 2.369, 11.584], [1.141, 4.42, 7.65], [4.697, 5.555, 5.69], [8.285, 3.233, 12.841], [9.281, 3.15, 11.592], [2.021, 5.082, 5.285], [1.091, 3.98, 6.083], [2.444, 7.276, 11.286], [6.724, 9.734, 14.885], [6.965, 6.523, 6.833], [9.107, 10.04, 9.672], [4.503, 4.093, 9.138], [1.039, 6.377, 9.282], [5.476, 10.496, 8.433], [8.229, 6.759, 9.298], [4.266, 1.364, 6.471], [8.49, 2.088, 6.84], [3.159, 6.142, 5.815], [2.283, 10.496, 5.5], [4.783, 0.065, 9.921], [1.041, 4.989, 11.523], [1.41, 2.753, 9.937], [4.368, 9.047, 10.311], [9.384, 10.019, 6.46], [2.674, 8.983, 6.013], [4.204, 9.258, 6.591], [2.622, 1.268, 6.483], [8.585, 3.684, 6.497], [8.774, 4.814, 7.677], [2.877, 6.382, 7.403], [2.582, 1.952, 9.251], [6.706, 0.15, 6.264], [2.934, 7.616, 5.132], [1.292, 8.655, 6.845], [1.476, 5.488, 16.092], [8.154, 0.487, 6.991], [1.854, 2.555, 5.905], [8.305, 9.023, 10.633], [3.281, 5.09, 9.503], [5.897, 0.594, 14.491], [5.171, 3.528, 10.495], [9.471, 7.399, 7.063], [6.383, 7.238, 12.858], [7.084, 4.106, 5.906], [7.658, 6.895, 11.941], [0.258, 0.418, 12.014], [5.788, 0.908, 10.922], [6.63, 8.612, 13.692], [10.009, 3.853, 5.65], [5.543, 4.683, 8.053], [3.716, 8.894, 12.851], [10.153, 7.224, 11.224], [8.611, 7.425, 10.744], [5.135, 7.107, 11.83], [2.295, 9.388, 13.365], [2.164, 1.002, 8.043], [3.866, 8.036, 11.481], [2.068, 5.464, 8.466], [6.74, 2.934, 12.405], [3.69, 2.874, 8.493], [4.22, 2.235, 12.719], [8.352, 6.4, 7.696], [6.032, 5.204, 6.58], [10.206, 9.215, 8.837], [9.07, 3.651, 21.76], [1.564, 10.511, 21.141], [5.918, 3.813, 14.973], [8.236, 10.148, 15.376], [1.684, 8.568, 14.598], [2.777, 2.841, 14.811], [3.006, 8.912, 21.59], [9.897, 6.822, 17.433], [4.793, 9.435, 18.762], [8.854, 8.865, 17.584], [9.648, 8.995, 23.405], [5.459, 4.109, 20.197], [1.594, 1.916, 23.066], [2.775, 1.875, 21.403], [0.65, 3.515, 15.944], [4.71, 5.984, 20.542], [4.811, 2.204, 14.825], [3.824, 3.693, 21.556], [8.381, 1.732, 21.556], [0.259, 0.402, 19.384], [2.002, 3.567, 17.537], [6.505, 5.068, 22.301], [5.696, 10.66, 20.336], [1.917, 7.408, 17.488], [9.461, 7.345, 21.519], [6.907, 8.058, 23.331], [5.632, 6.932, 22.38], [9.835, 0.063, 13.233], [9.575, 10.486, 21.265], [1.199, 3.867, 21.267], [1.675, 8.963, 23.22], [6.837, 2.278, 20.29], [6.313, 0.793, 18.176], [0.321, 7.238, 22.98], [1.418, 7.127, 21.281], [1.717, 2.116, 19.661], [5.978, 7.671, 19.32], [4.319, 4.013, 18.483], [1.587, 5.342, 23.289], [3.284, 2.167, 18.192], [10.199, 8.9, 19.132], [9.962, 3.485, 17.698], [7.886, 1.946, 18.392], [1.645, 0.557, 17.851], [8.414, 5.555, 21.521], [7.566, 7.318, 18.128], [0.596, 3.863, 19.276], [3.403, 9.565, 16.701], [0.723, 7.161, 19.245], [2.718, 5.488, 21.581], [0.206, 3.7, 22.961], [4.387, 7.004, 18.103], [8.077, 8.854, 21.926], [9.59, 1.735, 23.248], [1.562, 10.225, 15.999], [9.849, 5.472, 19.689], [7.212, 4.982, 19.581], [7.074, 10.648, 21.924], [3.106, 5.534, 17.41], [9.611, 5.526, 23.301], [9.555, 2.073, 19.836], [5.091, 8.703, 21.143], [7.127, 7.176, 20.966], [2.453, 8.53, 19.65], [3.636, 7.078, 22.641], [4.002, 0.336, 21.828], [7.37, 3.484, 17.434], [7.262, 9.354, 19.732], [8.268, 5.292, 17.726], [4.308, 1.725, 19.805], [6.003, 6.063, 13.947], [0.382, 10.585, 22.854], [4.383, 5.526, 15.799], [6.133, 9.19, 16.286], [0.014, 8.939, 16.346], [0.479, 3.373, 11.279], [2.497, 1.956, 13.33], [6.878, 5.796, 16.239], [9.186, 0.373, 17.954], [8.468, 4.837, 13.41], [0.314, 4.221, 14.009], [4.346, 1.441, 16.644], [5.809, 5.327, 15.29], [8.556, 2.324, 14.126], [0.594, 7.149, 16.015], [1.066, 1.904, 12.322], [5.109, 10.298, 17.179], [9.304, 0.865, 14.648], [3.326, 8.46, 18.1], [2.026, 5.444, 19.339], [9.305, 4.654, 15.782], [9.646, 5.177, 14.358], [10.014, 6.644, 14.505], [2.574, 0.348, 14.119]]}, "run_times": ["melt and quench of 2 cells with the learned potential PET-MAD, 64 runs (166 atoms): 2,057 to 5,194 s each on 4 vCPUs (AMD EPYC, Intel Xeon).", "r²SCAN relaxation, 127 runs (166 atoms): 99 to 726 s each on 16 vCPUs (AMD EPYC, Intel Xeon).", "HSE06 single point, 4 runs (166 atoms): 439 to 823 s each on 16 vCPUs (AMD EPYC, Intel Xeon)."]}